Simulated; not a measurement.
{"formula": "Hf3CoIr2", "space_group": "Cmmm", "property": "altermagnetism and spin splitting", "method": {"name": "r²SCAN", "program": "dft", "known_error": "Its classing of a given order agreed with a second analysis for all 137 antiferromagnets in our tests, so it is as sure as the calculated order and structure."}, "notes": ["These values belong to the calculated collinear order, which may well not be the real one, and another order would have others.", "In the calculated order, spins are opposed in half of the Co–Co pairs at 3.20 Å and in all at 4.55 Å. The real crystal's pattern can be another.", "The values leave out spin–orbit coupling.", "The remaining notes are on the crystal's structure and ground state.", "r²SCAN puts the magnetic metals Cr, Fe and Co too low in energy beside many of their compounds, so one that has been made can seem unstable, most of all where that element is among its competing phases.", "r²SCAN can give a metal moments that are too large, or that the real one lacks, and can choose the wrong order."], "caution": "The crystal's structure or ground state is in some doubt; see the notes after the results.", "values": {"is_altermagnet": false, "largest_spin_moment_within_a_sphere_μB": 1.66}, "structure": {"cell": {"a": 4.548, "b": 13.648, "c": 6.564}, "sites": [["Hf", "4k", 0, 0, 0.2469], ["Hf", "8n", 0, 0.3314, 0.2433], ["Co", "4i", 0, 0.1674, 0], ["Ir", "2b", 0.5, 0, 0], ["Ir", "2c", 0.5, 0, 0.5], ["Ir", "4j", 0, 0.1653, 0.5]], "relaxed_in": "r²SCAN", "starting_structure": "a calculated one from the Alexandria database"}, "ground_state": {"method": "r²SCAN", "program": "dft", "energy_above_hull_meV_per_atom": 33, "magnetic_order": "antiferromagnetic"}, "notes_on_the_results": {"notes": ["It isn't an altermagnet, since a translation takes one spin's atoms to the other's, which makes the two spins' bands the same at every k-point. None of the orders that were searched is one.", "The remaining notes are on the crystal's structure and ground state.", "In its magnetic order, a distortion strains the crystal by up to 2.0%, which is averaged out in the structure that is given."]}}